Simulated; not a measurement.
{"formula": "YRh2Zn2", "space_group": "P4/mbm", "property": "Bader charges", "method": {"name": "r²SCAN, with Bader's analysis of the density", "program": "our DFT code", "known_error": "In our tests on over 100 crystals, our DFT code's and VASP's mean charges of an element differed by 0.01 e in the median, and by about 0.3 e at most, in perchlorates, where our DFT code's match a calculation with all the electrons."}, "notes": ["A Bader charge is not an oxidation state: in a salt it's usually smaller, and in an alloy it also counts how the atoms share the space.", "Our own script averages the atoms' charges, and gives any maximum of the density on a bond between two like atoms of a non-metal or metalloid to those atoms.", "Electrons between the atoms, as in an electride, count as an atom's unless the density has a maximum there."], "structure": {"cell": {"a": 7.222, "c": 3.062}, "sites": [["Y", "2a", 0, 0, 0], ["Rh", "4h", 0.1762, 0.6762, 0.5], ["Zn", "4g", 0.3806, 0.8806, 0]], "relaxed_in": "r²SCAN", "starting_structure": "a calculated one from the Alexandria database"}, "values": {"mean_charges_e": {"Y": 1.6, "Rh": -0.94, "Zn": 0.14}, "mean_basin_volumes_Å3": {"Y": 14.4, "Rh": 20.2, "Zn": 12.5}}, "ground_state": {"method": "r²SCAN", "program": "our DFT code", "energy_above_hull_meV_per_atom": 61, "magnetic_order": "none"}, "run_times": {"this_property": ["Our DFT code, r²SCAN single point with Bader charges (10 atoms, 550 k-points): 27 s on 4 vCPUs (AMD EPYC)."]}}